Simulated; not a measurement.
{"title": "A matched pair for the selective deposition of HfO₂: HfCl₄, with BuCHCH₂ as the inhibitor, on W(110) and on Si₃N₄", "precursor": "HfCl₄ [hafnium tetrachloride]", "inhibitor": "BuCHCH₂ [1-hexene]", "series": ["Selective deposition: HfCl₄ [hafnium tetrachloride], after each inhibitor, on two surfaces. The first is bare W(110), and the second is amorphous Si₃N₄ with 4.3 NH₂ and 4.3 NH per nm²"], "method": "Plane-wave PAW DFT, on periodic slabs. Learned potentials quenched any glass and proposed the poses and paths, and r²SCAN+rVV10 refined the lowest, so it gives the structures, bond lengths and charges. The other functionals' energies are single points on those structures, with hybrids only where the slab has a gap. A lower pose or path may exist, and only a few sorts of first reaction were searched. On a layer those were up to three sorts at what is left of the surface, and one attack on the inhibitor.", "known_errors": "Such calculations failed our test of whether they predict a measured selectivity. A kinetic rule, which we fixed beforehand, turned their energies into a call of growth on one surface, on the other, or with no selectivity. It was right for 22 of 50 published cases (44%), where always saying “no selectivity” is right for 25. Of the 25 selective cases it got 6 and had 3 backwards, and it called 9 of the other 25 selective. Where all the functionals agreed it was right for 19 of 38. On 24 further cases it got 11, as does that same guess. This tests the slabs, the energies and that rule together, and says nothing of any one energy's accuracy. The simpler comparisons of rates that are given here weren't tested themselves, and neither they nor the methods' agreement should be read as a forecast of whether or where a film grows. Each surface is one small, ideal patch, which is taken to stay as it is. A rate is that of the most reactive site that was found, however scarce, so a face with few such sites can seem as reactive as one with many. Steps, grain boundaries, dirt, later reactions, the precursor's decomposition in the gas and the growth of nuclei are left out, so a ratio of first steps' rates isn't a film's selectivity. This method's transition states missed our check against measurements: r²SCAN+rVV10 put 18 of 19, mostly of small molecules on silicon and metals, lower against the gas than experiments do, and was off by 0.38 eV on average (76% of their mean size, or 3.7 decades in a rate at 250 °C), and rev-vdW-DF2 by 0.30 eV (59%). A second check judged r²SCAN+rVV10's mean errors by pass marks that we fixed beforehand. Its measurements are mostly of small molecules, and its desorptions mostly of weakly bound ones, near 200 K. The 55 free-energy barriers to desorption from metals were 22% off, mostly too high, which passes, but is no better than guessing one value for all (rev-vdW-DF2 was 30% off, mostly too low, and misses). Without Au and Ag r²SCAN+rVV10's error is 32%, which would miss. The 31 on bare oxides and graphite were 18% off, which passes (rev-vdW-DF2 was 29% off, and misses). The 20 prefactors of desorption were 1.5 decades off, mostly too high, which only just passes, but is no better than guessing one value for all. The 16 free-energy barriers to a first reaction on metals were 26% off, mostly too low, which misses (rev-vdW-DF2 was 26% off, mostly too low, and misses). The 14 free-energy barriers to a layer's decomposition on metals were 51% off, mostly too high, which misses, and is no better than guessing one value for all (rev-vdW-DF2 was 50% off, and misses). The worst was four times too high, in a perfect layer that left its fragments no free site, and 3 more layers gave no value. The 10 chances that a precursor reacts at a collision were 4.2 decades off, too high in 8, which misses, and is no better than guessing one value for all (rev-vdW-DF2 was 4.0 decades off, too high in 8, and misses). About half of those references are our estimates from the dose that saturates a face, whereas the calculation is for its best site. The 12 chances that H₂ or CH₄ reacts at a collision with a metal were 1.6 decades off, too high in 12, which passes (rev-vdW-DF2 was 1.0 decades off, too high in 10, and passes). The 43 full layers' densities were 27% off, which misses. On metals the outcome was right for 42 of 43 molecules that react on heating, and 18 of 27 that leave whole, which misses. Another 5 of its slowest cases hadn't ended. No rate was checked for a precursor of Mo, Ru or Hf, on a native oxide, or for any precursor on a layer. The Si₃N₄ slab isn't in its lowest form. The values here count from the slab as it was prepared, unless they say otherwise.", "definitions": "Energies are electronic ones, in eV, with no zero-point term. A binding energy, a top and a reaction energy count from the surface and the molecule apart, and are negative where they lie lower. A reaction's top is its highest saddle, or what stands in for one, and its products may lie higher still. Its barrier is that top above the whole molecule's bound state, as it's given. No barrier was searched between that state and the gas or a path's start, so the desorption barrier is taken as the binding's size. A reaction's values are those of the site where its path was followed, and its product may lie lower at another. A table of the fastest reaction's rates takes each method's own fastest at each temperature. But on a layer each reaction's way in from the gas was followed too, and gives the top where it's the harder step. A star marks what is bound to the surface, and ·H a molecule or ligand that has taken up a hydrogen.", "rates": {"about": "Rates are by transition-state theory, from each named method's energies on r²SCAN+rVV10's structures, with a value for each temperature. The spread is the range of the methods' logarithms. rev-vdW-DF2 and optB88-vdW are close kin, so their agreement shows little. Gases are ideal, with their translation, rigid rotation, symmetry number and spin. Calculated vibrations are r²SCAN+rVV10's harmonic ones, of the whole molecule and of the surface's light atoms that it engages. A small imaginary one counts as real, and any under 50 cm⁻¹ is raised to that. Vibrations from the clean face are r²SCAN+rVV10's harmonic ones for the same sort of state without the inhibitor, so they leave out any entropy that crowding takes. Estimated vibrations come from a rule of ours, which turns a gas's rigid motions into soft vibrations and is fitted to calculated ones, so their prefactors are only typical ones. On 919 calculated states, most of them outside that fit, it misses the free energy's thermal part by 12% on average (about 13-fold in a rate at 280 °C), and by far more with bulky ligands, so it's shifted to match a like calculated state where there is one. Every site is taken to cover 0.2 nm², to match the calculated one, to ignore its neighbours and to trap each molecule that strikes it while it's empty. Desorption follows from that by detailed balance. “At once” marks a constant over kT/h, about 10¹³ s⁻¹, where this theory fails and no spread is given. A reaction's rate is how fast an unreacted site is converted for good, if that were its only reaction. A product can fall back until its by-product leaves, or until a further step uses it up, which is assumed to take a second. Only the time that a site spends unreacted is counted, so a rate can exceed that step's. An H atom that splits off an arriving molecule on a metal is assumed not to return. The rate includes the wait for a molecule, so it can't exceed the collisions, and methods that all reach that limit may still differ on the barrier. Tunnelling, other conformers and a weakly bound molecule's free gliding are left out, so the spread isn't the whole error. These are single steps on an ideal face, and not rates of growth.", "celsius": [150, 250, 350], "pressures_Pa": {"precursor": 10, "inhibitor": 100}}, "surfaces": {"W(110)": {"is": "bare W(110)", "work_function_eV": {"r²SCAN+rVV10": 4.99}}, "Si₃N₄": {"is": "amorphous Si₃N₄ with 4.3 NH₂ and 4.3 NH per nm²", "note": "This is one patch of 1.2 nm² of one glass, whose sites differ from each other and from other patches'. Its top has tetrahedra that share an edge, which may be unusually reactive.", "slab's_band_edges_from_the_vacuum_eV": {"r²SCAN+rVV10": {"highest_filled": -4.53, "lowest_empty": -0.76}, "HSE06-D3(BJ)": {"highest_filled": -5.15, "lowest_empty": -0.75}}}}, "precursor_on_the_clean_surfaces": {"W(110)": {"cell": "1.13 nm², 64 atoms before the gas, 3×3 k-points and 510 eV", "whole_molecule": {"held_by": "4 bonds between its Hf and the face's W and 3 bonds between its Cl and the face's W", "shortest_distances_Å": {"its Hf to the face's W": 2.76, "its Cl to the face's W": 2.51}, "its_most_stretched_bond": "Hf–Cl, by 10%", "bader_charge_of_the_bound_molecule_e": -0.65, "binding_energy_eV": {"r²SCAN+rVV10": -3.09, "rev-vdW-DF2": -2.74, "optB88-vdW": -2.7, "spread": "0.39 eV (13%)"}, "vibrations": "calculated", "desorption": {"log10_prefactor_per_second_at_250_C": 17.4, "log10_rate_constant_per_second": {"r²SCAN+rVV10": [-18.1, -11.3, -6.7], "rev-vdW-DF2": [-14.0, -8.0, -3.9], "optB88-vdW": [-13.5, -7.6, -3.6], "spread": [4.6, 3.7, 3.1]}}}, "fastest_reaction_by_r²SCAN+rVV10_at_250_C": {"equation": "HfCl₄ → HfCl₃* + Cl*", "doubts": ["Some of these results are doubtful; see the notes after them."], "sort": "scission of its Hf–Cl bond", "lengths_at_its_top_Å": {"Hf–Cl, parting": 3.27}, "bader_charge_of_the_gas's_atoms_at_its_end_e": -1.16, "reaction_energy_eV": {"rev-vdW-DF2": -2.66, "optB88-vdW": -2.48}, "vibrations": "calculated", "log10_prefactor_per_second_at_250_C": 12.2, "notes_on_the_results": {"doubts": ["By r²SCAN+rVV10 at 250 °C its product mostly falls back, so its rate rests on the assumed further step, and would be higher if that is quicker, as when its parts move apart on the metal or one of them desorbs."]}}}, "Si₃N₄": {"cell": "1.16 nm², 105 atoms before the gas, 1×1 k-points and 510 eV", "whole_molecule": {"held_by": "2 bonds between its Hf and the face's N and 1 hydrogen bond between its Cl and the face's H", "shortest_distances_Å": {"its Hf to the face's N": 2.32, "its Cl to the face's H": 2.37}, "its_most_stretched_bond": "Hf–Cl, by 7%", "bader_charge_of_the_bound_molecule_e": -0.2, "binding_energy_eV": {"r²SCAN+rVV10": -2.08, "rev-vdW-DF2": -1.84, "optB88-vdW": -2.03, "HSE06-D3(BJ)": -2.35, "ωB97M-V": -2.29, "spread": "0.51 eV (25%)"}, "vibrations": "calculated", "desorption": {"log10_prefactor_per_second_at_250_C": 17.7, "log10_rate_constant_per_second": {"r²SCAN+rVV10": [-5.6, -1.1, 1.9], "rev-vdW-DF2": [-2.8, 1.1, 3.8], "optB88-vdW": [-5.0, -0.7, 2.3], "HSE06-D3(BJ)": [-8.9, -3.8, -0.3], "ωB97M-V": [-8.2, -3.2, 0.1], "spread": [6.1, 4.9, 4.1]}}}, "fastest_reaction_by_r²SCAN+rVV10_at_250_C": {"equation": "N–H* + HfCl₄ → N–HfCl₃* + HCl", "sort": "exchange of its Cl with the face's N–H", "lengths_at_its_top_Å": {"N–H, parting": 1.52, "Hf–Cl, parting": 4.18, "Hf–N, forming": 2.13}, "reaction_energy_with_the_by_product_in_the_gas_eV": {"r²SCAN+rVV10": -0.81, "rev-vdW-DF2": -0.64, "optB88-vdW": -0.76, "HSE06-D3(BJ)": -1.02, "ωB97M-V": -0.99, "spread": "0.38 eV (47%)"}, "desorption_barrier_of_the_by_product_eV": {"r²SCAN+rVV10": 0.48, "rev-vdW-DF2": 0.44, "optB88-vdW": 0.48, "HSE06-D3(BJ)": 0.49, "ωB97M-V": 0.37, "spread": "0.12 eV (25%)"}, "vibrations": "calculated", "log10_prefactor_per_second_at_250_C": 12.0}}}, "inhibitor_on_the_clean_surfaces": {"W(110)": {"cell": "1.13 nm², 64 atoms before the gas, 3×3 k-points and 510 eV", "whole_molecule": {"held_by": "5 bonds between its C and the face's W and 1 bond between its H and the face's W", "shortest_distances_Å": {"its C to the face's W": 2.17, "its H to the face's W": 2.0}, "its_most_stretched_bond": "C–C, by 14%", "bader_charge_of_the_bound_molecule_e": -0.92, "binding_energy_eV": {"r²SCAN+rVV10": -2.5, "rev-vdW-DF2": -2.09, "optB88-vdW": -1.96, "spread": "0.54 eV (22%)"}, "vibrations": "calculated", "desorption": {"log10_prefactor_per_second_at_250_C": 19.2, "log10_rate_constant_per_second": {"r²SCAN+rVV10": [-11.3, -5.4, -1.5], "rev-vdW-DF2": [-6.4, -1.5, 1.8], "optB88-vdW": [-4.8, -0.2, 2.9], "spread": [6.5, 5.2, 4.4]}}}, "fastest_reaction_by_r²SCAN+rVV10_at_250_C": {"equation": "BuCHCH₂ → C₆H₁₁* + H*, by C–H scission", "doubts": ["Some of these results are doubtful; see the notes after them."], "sort": "scission of one of its C–H bonds", "lengths_at_its_top_Å": {"C–H, parting": 1.55}, "bader_charge_of_the_gas's_atoms_at_its_end_e": -1.48, "reaction_energy_eV": {"r²SCAN+rVV10": -2.88, "rev-vdW-DF2": -2.4, "optB88-vdW": -2.2, "spread": "0.68 eV (24%)"}, "vibrations": "calculated", "log10_prefactor_per_second_at_250_C": 13.1, "notes_on_the_results": {"doubts": ["By r²SCAN+rVV10 at 250 °C its H could return within a second, so its rate holds only if that H is carried off."]}}}, "Si₃N₄": {"cell": "1.16 nm², 105 atoms before the gas, 1×1 k-points and 510 eV", "whole_molecule": {"held_by": "no bond or hydrogen bond, going by distances", "shortest_distances_Å": {"its H to the face's N": 2.58}, "bader_charge_of_the_bound_molecule_e": -0.01, "binding_energy_eV": {"r²SCAN+rVV10": -0.65, "rev-vdW-DF2": -0.61, "optB88-vdW": -0.8, "HSE06-D3(BJ)": -0.79, "ωB97M-V": -0.72, "spread": "0.19 eV (29%)"}, "vibrations": "calculated", "desorption": {"log10_prefactor_per_second_at_250_C": 16.8, "log10_rate_constant_per_second": {"r²SCAN+rVV10": [10.3, 11.6, 12.4], "rev-vdW-DF2": [10.8, 12.0, 12.7], "optB88-vdW": [8.5, 10.1, 11.1], "HSE06-D3(BJ)": [8.7, 10.2, 11.3], "ωB97M-V": [9.5, 10.9, 11.8], "spread": [2.3, 1.9, 1.6]}}}, "fastest_reaction_by_r²SCAN+rVV10_at_250_C": {"equation": "N–H* + BuCHCH₂ → N–(BuCHCH₂·H)*", "sort": "addition of the face's N–H across its C=C bond", "lengths_at_its_top_Å": {"N–H, parting": 1.28, "H–C, forming": 1.43, "C–N, forming": 1.91}, "bader_charge_of_the_gas's_atoms_at_its_end_e": 0.41, "reaction_energy_eV": {"r²SCAN+rVV10": -1.08, "rev-vdW-DF2": -0.96, "optB88-vdW": -1.1, "HSE06-D3(BJ)": -1.18, "ωB97M-V": -1.12, "spread": "0.22 eV (20%)"}, "vibrations": "calculated", "log10_prefactor_per_second_at_250_C": 10.4}}}, "inhibitor_layers": {"W(110)": {"form": "a layer of C₆H₁₁ from BuCHCH₂, held by C–W bonds (BuCHCH₂ → C₆H₁₁* + ½ H₂)", "molecules_in_the_cell": 5, "molecules_per_nm2": 3.4, "height_Å": 6.2, "bonds_to_the_face": {"C–W": {"for_each_molecule": 5.0, "mean_Å": 2.35}}, "share_of_the_face_hidden_from_above": 0.97, "widest_opening_from_above_Å": 0.7, "widest_opening_with_one_missing_Å": 3.0, "energy_of_adding_the_first_eV": {"r²SCAN+rVV10": -2.25, "rev-vdW-DF2": -1.9, "optB88-vdW": -1.7, "spread": "0.55 eV (24%)"}}, "Si₃N₄": {"no_layer": "No layer was built, since by r²SCAN+rVV10 the whole molecule leaves within a second even at 100 °C, and no reaction that was found would leave a lasting product within an hour at 1 kPa and up to 400 °C."}}, "precursor_on_a_full_layer": {"W(110)": {"whole_molecule": {"held_by": "no bond or hydrogen bond, going by distances", "shortest_distances_Å": {"its Hf to an inhibitor's H": 3.26}, "height_of_its_Hf_above_the_undisturbed_layer's_highest_heavy_atom_Å": 0.5, "bader_charge_of_the_bound_molecule_e": -0.03, "binding_energy_eV": {"r²SCAN+rVV10": -0.52, "rev-vdW-DF2": -0.45, "optB88-vdW": -0.66, "spread": "0.21 eV (40%)"}, "vibrations": "estimated", "desorption": {"log10_prefactor_per_second_at_250_C": 16.5, "log10_rate_constant_per_second": {"r²SCAN+rVV10": [11.6, 12.5, "at once"], "rev-vdW-DF2": [12.4, "at once", "at once"], "optB88-vdW": [9.9, 11.2, 12.0], "spread": [2.5, null, null]}}}, "reactions": "No attack on the inhibitor was searched, since none of the usual sorts suits it and this precursor. The products of scission of its Hf–Cl bond didn't keep their bonds as DFT relaxed them."}}, "precursor_on_a_layer_with_one_molecule_missing": {"W(110)": {"doubts": ["Some of these results are doubtful; see the notes after them."], "not_searched": ["No attack on the inhibitor was searched, since none of the usual sorts suits it and this precursor."], "whole_molecule": {"held_by": "no bond or hydrogen bond, going by distances", "shortest_distances_Å": {"its Hf to an inhibitor's C": 3.52}, "height_of_its_Hf_above_the_undisturbed_layer's_highest_heavy_atom_Å": 0.0, "bader_charge_of_the_bound_molecule_e": -0.05, "binding_energy_eV": {"r²SCAN+rVV10": -0.65, "rev-vdW-DF2": -0.56, "optB88-vdW": -0.77, "spread": "0.21 eV (32%)"}, "vibrations": "estimated", "desorption": {"log10_prefactor_per_second_at_250_C": 16.5, "log10_rate_constant_per_second": {"r²SCAN+rVV10": [10.1, 11.3, 12.1], "rev-vdW-DF2": [11.1, 12.2, 12.8], "optB88-vdW": [8.7, 10.2, 11.2], "spread": [2.4, 2.0, 1.6]}}}, "notes_on_the_results": {"doubts": ["The whole precursor also has a lower state between the inhibitors. In r²SCAN+rVV10 it lies at -1.41 eV from the gas, and a held structure on that way in at -0.55. The rates don't wait in it, and so may be too high where it's cool."]}}}, "comparison": {"about": "These are calculated steps on ideal slabs, and no forecast of whether or where a film grows, even where the methods agree. A rule that we built on such steps called 22 of 50 published cases of selective deposition rightly (44%), where always saying “no selectivity” gets 25. What follows comes from the same states as the rates above. The precursor's uptake is how often an empty site gains it for at least a second. Where the bound molecule stays that long, every collision is assumed to count, less any that a calculated saddle before that state turns back. Otherwise it's the collisions times the chance of its likeliest reaction that leaves its central atom there. It has a range where a product can fall back or carry that atom off, or where the whole molecule, if it ignored its neighbours, would fill most sites but leaves within a second, as the further step that uses that state up takes a second or no time. Where r²SCAN+rVV10 has a by-product leave within that second, its calculated exit is the further step, and gives no range. By our own criterion the inhibitor stays where a lone molecule takes the layer's form within 100 s at 100 Pa, and then can't return to the gas within a second. A form that loses an H to a metal, or an acidic one to a bare metallic nitride's N or a metal's adsorbed O (whose hop to the metal is assumed), stays instead unless it's over 0.2 eV uphill in free energy, with that H adsorbed or gone as H₂ at 0.1 Pa, and always where we lack the H's energy. The layer is then taken to be complete, unless heat removes one of its molecules, or takes one over the top of a scission on a metal (other than a β hydrogen's), within a second, which may only thin it, and the precursor then has no rate. Nor has it where a form that wouldn't last crosses such a top, or loses one of two fragments other than H, sooner than it returns to the gas. Otherwise, where no form stays the surface is taken to be clean, though a few molecules may still break there, and where only another form does, whose layer wasn't calculated, the precursor has no rate. A layer is full by our own cut-off on what a further molecule gains, and a missing molecule's site is as it was before the inhibitor came. Further bonds, cross-links and reactions of a molecule's leftover ligands are left out, and only a few sorts of loss were searched. A form that has given off a by-product is assumed not to return, though on a hydroxylated oxide it might, by taking a neighbouring OH's proton.", "the_inhibitor's_fate": {"W(110)": {"note": "These leave out its decomposition, which has no calculated rate.", "r²SCAN+rVV10": ["stays unless it decomposes", "stays unless it decomposes", "stays but may not fill its layer"], "rev-vdW-DF2": ["stays unless it decomposes", "stays but may not fill its layer", "stays but may not fill its layer"], "optB88-vdW": ["stays unless it decomposes", "stays unless it decomposes", "stays but may not fill its layer"]}, "Si₃N₄": {"r²SCAN+rVV10": ["reacts too slowly to stay", "reacts too slowly to stay", "reacts too slowly to stay"], "rev-vdW-DF2": ["reacts too slowly to stay", "reacts too slowly to stay", "reacts too slowly to stay"], "optB88-vdW": ["reacts too slowly to stay", "reacts too slowly to stay", "reacts too slowly to stay"], "HSE06-D3(BJ)": ["reacts too slowly to stay", "reacts too slowly to stay", "reacts too slowly to stay"], "ωB97M-V": ["reacts too slowly to stay", "reacts too slowly to stay", "reacts too slowly to stay"]}}, "log10_of_the_precursor's_uptake_on_W(110)_over_that_on_Si₃N₄": {"without the inhibitor": {"r²SCAN+rVV10": [0.0, 0.0, 0.0], "rev-vdW-DF2": [0.0, 0.0, 0.0], "optB88-vdW": [0.0, 0.0, 0.0], "spread": [0.0, 0.0, 0.0]}}, "at_250_C": {"the inhibitor": "By r²SCAN+rVV10, on W(110) the inhibitor stays unless it decomposes, and on Si₃N₄ it reacts too slowly to stay. On W(110) no rate is given for the layer's loss by heat or H₂O.", "without the inhibitor": "By r²SCAN+rVV10, on W(110) the precursor binds by 3.1 eV and stays, and is assumed to be taken up at every collision, which is an upper limit, as any barrier on its way in is left out. On Si₃N₄ the precursor binds by 2.1 eV and stays, and is assumed to be taken up at every collision, which is an upper limit, as any barrier on its way in is left out. Its calculated uptake is within tenfold on the two by all 3 methods. It's over 1 s⁻¹ on both by all 3 methods."}}}